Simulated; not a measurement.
{"formula": "Sr2ScTaO6", "space_group": "P2_1/c", "property": "point defect", "of": {"defect": "Li on Sr's site"}, "method": {"name": "HSE06 supercell at one k-point, with the atoms held where r²SCAN left them after a search in PBEsol, and corrected for its size", "program": "VASP 6.6.1, with our DFT code for the band gap and the permittivities, and pydefect 0.10.1 for the correction", "known_error": "Only two deep acceptors' levels were checked, which were 0.06 and 0.13 eV deeper than measured; it binds localised holes less deeply than our study in r²SCAN, by up to 2 eV in the widest gaps."}, "notes": ["Charges from +1 to −1 were calculated, in a supercell of 80 atoms whose images lie 11.4 Å apart. There, at one mean-value k-point, away from Γ, VASP relaxed ten defect structures with PBEsol, and then, with r²SCAN, the best at each charge that the defect held. A relaxation stops, often at its first step in the second functional, once it is predicted to gain under 4 meV more in the first or 8 meV in the second, and that gain is counted. One that runs out of steps may have up to 50 meV left. The size correction (after Kumagai and Oba) uses a static permittivity of 30 to 36 by axis.", "This Li has no valence electron left to give once the defect's charge is −1, so at +1 the further holes are on the host's atoms. Only the nearest neighbours are listed, so longer bonds may be left out.", "In such a compound of Ta, HSE06's gap may be too wide as well as too narrow, and the levels' depths err with it.", "The remaining notes are on the crystal's structure and ground state.", "In a wide-gap oxide of Ti, V, Nb, Ta, Mo or W, the gap in r²SCAN is typically 0 to 15% below the measured edge of absorption, by our tests."], "caution": "Some of these results are doubtful; see the notes after them.", "values": {"host_band_gap_eV": 5.09, "stable_charges": [1, -1], "transition_levels": [{"charges": "+1/-1", "above_valence_band_eV": 0.8, "below_conduction_band_eV": 4.3}]}, "structure": {"cell": {"a": 5.703, "b": 5.704, "c": 9.862, "beta": 125.28}, "sites": [["Sr", "4e", 0.2539, 0.0201, 0.7499], ["Sc", "2a", 0, 0, 0], ["Ta", "2d", 0.5, 0, 0.5], ["O", "4e", 0.197, 0.0098, 0.2569], ["O", "4e", 0.2619, 0.7173, 0.0309], ["O", "4e", 0.3153, 0.2299, 0.0316]], "relaxed_in": "r²SCAN", "starting_structure": "a calculated one from the Materials Project"}, "ground_state": {"method": "r²SCAN", "program": "our DFT code", "energy_above_hull_meV_per_atom": 0, "magnetic_order": "none"}, "notes_on_the_results": {"notes": ["VASP then ran HSE06 on three of the defect's structures and on the perfect cell, with the atoms held. Those are the states that were stable in r²SCAN or might become so, and the hybrid hasn't tested any other charge. The valence-band top is the perfect cell's highest level, moved by r²SCAN's step from its k-point to the true top, and the gap of 5.1 eV is HSE06's by our DFT code. These values leave out spin–orbit coupling, which narrows the ground state's gap by 0.06 eV.", "As the Fermi level rises through the gap, the defect's charge goes from +1 to −1. (+1/−1) lies 0.80 eV above the valence-band top and 4.30 eV below the conduction-band bottom. It takes more than one electron at once (negative U), and there the charge 0 lies 0.18 eV higher.", "Counting from the valence-band top, the study from r²SCAN's energies, in the same gap, has (+1/0) unsettled at 0.54 eV; (0/−1) at 0.83 eV. That study's energy at a charge of 0 isn't plain r²SCAN's, whose self-interaction tends to spread a carrier. The trapped hole's energy is taken from its orbital, as calculated in the same structure without that carrier.", "At a charge of −1, it has 4 O at 2.11 to 2.47 Å, where Sr had 9 O at 2.54 to 3.04 Å (of which 5 O are now 3.37 to 3.75 Å away), and lies 0.9 Å off the site. At a charge of +1, it has 4 O at 2.01 to 2.60 Å, where Sr had 9 O at 2.54 to 3.04 Å (of which 5 O are now 3.08 to 3.56 Å away), and lies 0.7 Å off the site, and one O atom has moved 1.3 Å off its site, and two O have formed a bond of 1.51 Å.", "With self-interaction taken out, the study in r²SCAN traps a hole 0.83 eV from the valence-band top, at a charge of 0. Methods can differ by half an eV or more on such a carrier, even on one structure."]}, "run_times": {"this_property": ["Our DFT code, r²SCAN single point (20 atoms, 36 k-points): 6 s on 4 vCPUs (Intel Xeon 6975P-C).", "Our DFT code, HSE06 single point with band energies (20 atoms, 24 k-points, bands at 3 k-points): 56 s on 16 vCPUs (AMD EPYC).", "Our DFT code, r²SCAN single point with band energies (20 atoms, 80 k-points, bands at 4 k-points): 27 s on 4 vCPUs (Intel Xeon).", "Our DFT code, r²SCAN DFPT Γ-point phonons, permittivity and Born charges with their ground state (20 atoms, 36 k-points, further k-points of its own for the field's response): 39 s on 16 vCPUs (AMD EPYC).", "pydefect, finite-size charge corrections, 22 runs: 2 to 3 s each on 4 vCPUs (Intel Xeon), summing to 49 s.", "Its runs, timed or not, include those on the perfect crystal, and the semilocal search for the defect's structures."]}}